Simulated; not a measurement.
{"formula": "Na3CuAs3", "space_group": "C2/m", "property": "electric field gradients and quadrupole couplings", "method": {"name": "r²SCAN", "program": "dft", "known_error": "In our tests on 74 crystals, 83 quadrupole couplings of various elements lay typically 10% from the measured ones, and within 25% four times in five, though small ones can be far off."}, "notes": ["The gradients are for atoms at rest. Vzz is the tensor's principal value of largest size. A coupling is the size of eQVzz/h, for the isotope's tabulated quadrupole moment Q (Stone, IAEA, INDC(NDS)-0833, 2021). A site's number counts its element's sites in the structure's order."], "caution": "Some of these results are doubtful; see the notes after them.", "structure": {"cell": {"a": 10.496, "b": 4.379, "c": 13.569, "beta": 111.62}, "sites": [["Na", "4i", 0.0227, 0, 0.3749], ["Na", "4i", 0.0991, 0, 0.918], ["Na", "4i", 0.251, 0, 0.2299], ["Cu", "4i", 0.2556, 0, 0.5951], ["As", "4i", 0.371, 0, 0.4617], ["As", "4i", 0.3907, 0, 0.9231], ["As", "4i", 0.4504, 0, 0.7648]], "relaxed_in": "r²SCAN", "starting_structure": "a calculated one from the Alexandria database"}, "values": {"sites": {"Na1": {"Vzz_1e21_V_per_m2": 0.47, "asymmetry": 0.24, "isotope": "23Na", "quadrupole_coupling_size_MHz": 1.19, "highest_NQR_line_MHz": 0.599}, "Na2": {"Vzz_1e21_V_per_m2": -0.36, "asymmetry": 0.48, "isotope": "23Na", "quadrupole_coupling_size_MHz": 0.917, "highest_NQR_line_MHz": 0.476}, "Na3": {"Vzz_1e21_V_per_m2": -0.42, "asymmetry": 0.75, "isotope": "23Na", "quadrupole_coupling_size_MHz": 1.06, "highest_NQR_line_MHz": 0.58}, "Cu": {"Vzz_1e21_V_per_m2": 1.22, "asymmetry": 0.86, "Vzz_axis": "at 77° to its shortest bond (to As)", "isotope": "63Cu", "quadrupole_coupling_size_MHz": 6.47, "highest_NQR_line_MHz": 3.62}, "As1": {"Vzz_1e21_V_per_m2": 17.5, "asymmetry": 0.25, "isotope": "75As", "quadrupole_coupling_size_MHz": 132, "highest_NQR_line_MHz": 66.6}, "As2": {"Vzz_1e21_V_per_m2": -19.1, "asymmetry": 0.98, "isotope": "75As", "quadrupole_coupling_size_MHz": 143, "highest_NQR_line_MHz": 82.3}, "As3": {"Vzz_1e21_V_per_m2": 24.9, "asymmetry": 0.03, "isotope": "75As", "quadrupole_coupling_size_MHz": 187, "highest_NQR_line_MHz": 93.5}}}, "ground_state": {"method": "r²SCAN", "program": "dft", "energy_above_hull_meV_per_atom": 20, "magnetic_order": "none"}, "notes_on_the_results": {"notes": ["At Cu, a coarser mesh of k-points changes the gradient by 5%.", "By Löwdin's projections, Cu's d orbitals hold 9.76 electrons, and dxy + dx²−y² − (dxz + dyz)/2 − dz² is +0.01, with z along the axis of Vzz. These counts move charge from anions to cations, so they compare only between sites with like neighbours, and to about 0.03 electron. A positive imbalance makes Vzz more positive, but uneven p orbitals, which aren't counted, often outweigh it.", "At Na1, Na2, Na3, As1, As2 and As3, a coarser mesh of k-points may change the gradient by up to a quarter, or by 0.04 × 10²¹ V/m² where it is small.", "Where the asymmetry is near 1, Vzz's sign and axis say little."]}, "run_times": {"this_property": ["r²SCAN single point with electric field gradients, 2 runs (14 atoms): 27 s (400 k-points) and 51 s (735 k-points) on 16 vCPUs (Intel Xeon).", "r²SCAN single point (14 atoms, 400 k-points): 19 s on 16 vCPUs (AMD EPYC).", "Together these used 26 vCPU-minutes."]}}